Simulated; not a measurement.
{"material": "amorphous MgAl₂O₄", "defect": "holes trapped by the film itself, singly and as a closed-shell pair", "method": "These results are calculated by density functional theory, in the hybrid HSE06 unless a key names another functional. The film is modelled by 6 periodic cells, with no surface, which were chosen from 8 for a low energy and a wide gap. First the learned potential PET-MAD-S 1.6 quenched them from the melt at about 60 K/ps, with springs to keep hot anions from pairing. r²SCAN then aged each by keeping whichever of over 100 local disturbances lowered it, and r²SCAN+rVV10 relaxed it to zero stress. Plain r²SCAN then relaxed its atoms once more. Each site is one cell, with the deepest trap that was found in it at each charge. A pair can lie elsewhere than a single carrier, or switch several bonds, so U needn't be one trap's. Our plane-wave PAW DFT code relaxed each charge at fixed volume and spin, first in r²SCAN (500 eV) from distorted starts and from the neighbouring charges' structures, and then in HSE06 (450 eV) from the best of those, at the k-point (¼, ¼, ¼), with Γ too for the band edges. Spin–orbit coupling and zero-point motion are left out. Charged cells have Kumagai and Oba's correction, and vertical levels that of Gake et al., both in our own code, with the film's dielectric constants from perturbation theory in r²SCAN, at Γ in one to three of its cells.", "known_error": "In our tests, mostly on vacancies, H and main-group guests in oxides and nitrides, a site's thermodynamic level in HSE06 moved by 0.05 eV in VASP at the same structures (root mean square), by 0.2 in a cell four times as large, and by 0.2 with 60% more starts, which moved a mean of six sites by 0.1. Most hardly moved, and a few by 1 eV or more. Those starts moved HSE06's vertical levels by 0.4 eV, and formation energies in both HSE06 and r²SCAN by 0.2, apart from two sites in Si₃N₄. Where we compared them, HSE06's gaps of such cells lay from about 1.5 eV under measured ones (SiO₂ and AlN) to about 1 over (Nb₂O₅), so whether a level near an edge is in a real film's gap isn't settled.", "check_against_measurements": "In HSE06, eleven vertical levels in amorphous oxides were 0.9 eV from measured absorption, photoemission and detrapping energies (root mean square), which misses our bar of 0.6, though an absorption also has the attraction that these leave out. The error in a change was 1.2 eV, against 2.1 for predicting none. HSE06's thermodynamic levels in two silicate glasses failed against redox potentials in melts: under 80% of pairs were in order, and changes were worse than predicting none. A melt compensates each charge and these cells don't, and the errors follow the defect's charge, by about 1 eV for each unit.", "definitions": "A level is the Fermi level at which two relaxed charges are equal in energy, whatever barrier lies between them. A vertical level keeps the atoms of its first charge, and has no attraction between electron and hole. Each method's edges are its own highest filled and lowest empty levels of the same cell with nothing added. They can be tail states, and they and the film's own traps can lie on the miscoordinated atoms that a fast quench leaves. U is the level at which a charge gains an electron less that at which it loses one. A carrier counts as spread if under about half of it lies in a sphere of 15 atoms' volume. So small a cell can't hold a shallow, hydrogen-like state. A state with no unpaired electron is spin-restricted. Each method has its own state of each charge, which is the lowest that it found, except that one with a spread carrier has to be 0.7 eV lower to count. Charges that weren't tried can be lower, as the film itself can trap further carriers. A bond is any contact within 0.45 Å of the covalent radii's sum that no third atom bridges at over 80°. An atom's spin or share is that in its Voronoi cell.", "charges_tried": ["+2", "+1", "0"], "site": "4 of 6", "the_host_cells_atoms_by_number_of_bonds_in_r2scan": {"Al": {"4": 17, "5": 12, "6": 1}, "Mg": {"4": 2, "5": 10, "6": 3}, "O": {"3": 31, "4": 28, "5": 1}}, "structure_before_relaxing_made_from_the_r2scan_host": {"lattice_angstrom": [[10.444, 0.222, -0.094], [0.224, 10.214, -0.147], [-0.093, -0.145, 10.696]], "positions_angstrom": {"Al1": [1.56, 7.45, 5.1], "Al2": [9.04, 6.85, 1.68], "Al3": [9.81, 1.46, 1.77], "Al4": [3.2, 3.42, 0.84], "Al5": [8.44, 3.86, 2.87], "Al6": [8.09, 1.88, 8.45], "Al7": [9.81, 1.36, 4.62], "Al8": [7.35, 6.23, 4.12], "Al9": [9.14, 6.56, 6.67], "Al10": [1.12, 4.91, 5.64], "Al11": [6.88, 1.6, 2.47], "Al12": [9.56, 4.02, 7.74], "Al13": [4.34, 8.57, 5.95], "Al14": [4.89, 1.39, 5.29], "Al15": [9.99, 6.61, 9.59], "Al16": [1.63, 2.19, 6.66], "Al17": [5.8, 3.65, 0.7], "Al18": [0.41, 9.26, 9.66], "Al19": [5.21, 4.76, 3.37], "Al20": [2.48, 5.48, 3.13], "Al21": [4.63, 5.59, 9.39], "Al22": [2.87, 0.14, 8.32], "Al23": [5.43, 0.89, 10.17], "Al24": [9.54, 8.55, 4.09], "Al25": [2.09, 7.3, 8.08], "Al26": [6.61, 6.91, 7.16], "Al27": [8.11, 9.04, 8.88], "Al28": [4.19, 0.54, 2.51], "Al29": [6.11, 6.61, 1.08], "Al30": [0.45, 1.93, 9.69], "Mg31": [7.06, 9.34, 1.25], "Mg32": [1.3, 8.36, 2.09], "Mg33": [10.09, 9.68, 6.64], "Mg34": [7.19, 3.07, 5.45], "Mg35": [5.02, 8.3, 9.54], "Mg36": [2.17, 4.36, 9.06], "Mg37": [2.09, 2.47, 3.36], "Mg38": [4.05, 5.4, 6.24], "Mg39": [6.93, 9.64, 4.4], "Mg40": [0.44, 4.18, 1.06], "Mg41": [4.25, 7.99, 2.67], "Mg42": [4.82, 2.73, 8.03], "Mg43": [2.34, 0.21, 0.55], "Mg44": [2.3, 10.03, 4.06], "Mg45": [2.82, 6.97, 0.18], "O46": [9.09, 5.72, 8.35], "O47": [3.42, 5.05, -0.1], "O48": [1.19, 6.08, 9.14], "O49": [3.03, 9.58, 2.22], "O50": [10.14, 7.71, 5.7], "O51": [7.15, 3.19, 1.75], "O52": [6.05, 5.21, 0.01], "O53": [2.13, 6.29, 6.5], "O54": [0.07, 0.75, 0.32], "O55": [0.87, 3.11, 7.97], "O56": [8.77, 2.72, 4.21], "O57": [1.8, 3.33, 5.32], "O58": [7.84, 7.93, 4.11], "O59": [1.18, 5.92, 4.21], "O60": [5.8, 6.38, 2.85], "O61": [5.37, 2.8, 6.18], "O62": [1.35, 0.5, 9.12], "O63": [10.02, 5.01, 6.24], "O64": [6.7, 9.49, 9.87], "O65": [6.29, 1.48, 4.11], "O66": [3.06, 1.74, 1.6], "O67": [0.76, 8.47, 8.05], "O68": [2.63, 6.87, 2.15], "O69": [5.97, 6.66, 8.73], "O70": [1.65, 8.66, 0.1], "O71": [5.64, 9.43, 2.85], "O72": [3.16, 1.57, 7.33], "O73": [8.26, 0.61, 2.05], "O74": [6.42, 1.73, 8.91], "O75": [8.63, 5.62, 2.92], "O76": [0.89, 8.78, 4.16], "O77": [5.43, 9.94, 5.75], "O78": [9.87, 8.18, 2.36], "O79": [3.94, -0.04, 9.73], "O80": [4.83, 7.7, 0.66], "O81": [3.22, 8.86, 7.28], "O82": [6.76, 4.44, 4.1], "O83": [4.64, 3.85, 2.01], "O84": [7.59, 6.01, 5.95], "O85": [9.02, 10.15, 4.85], "O86": [0.5, 1.07, 3.29], "O87": [0.56, 0.92, 6.05], "O88": [10.03, 6.04, 0.49], "O89": [8.81, 0.24, 8.41], "O90": [9.7, 3.21, 1.79], "O91": [2.01, 4.08, 2.23], "O92": [7.96, 8.05, 7.43], "O93": [8.31, 2.92, 7.04], "O94": [5.66, 0.99, 1.31], "O95": [7.58, 7.48, 1.01], "O96": [4.03, 4.53, 8.05], "O97": [3.52, 1.23, 4.17], "O98": [3.22, 8.22, 4.66], "O99": [5.18, 7.06, 6.16], "O100": [3.52, 7.06, 9.07], "O101": [1.53, 3.05, 10.5], "O102": [9.43, 8.31, 9.82], "O103": [4.6, 2.6, 10.32], "O104": [3.79, 5.1, 4.29], "O105": [9.31, 2.89, 9.31]}}, "gap_in_hse06_ev": 5.07, "gap_in_r2scan_ev": 3.99, "levels": [{"charges": "+2/+1", "above_valence_edge_in_hse06_ev": 0.85, "below_conduction_edge_in_hse06_ev": 4.22, "above_valence_edge_in_r2scan_ev": -0.24}, {"charges": "+1/0", "above_valence_edge_in_hse06_ev": 1.0, "below_conduction_edge_in_hse06_ev": 4.07, "above_valence_edge_in_r2scan_ev": 0.22}, {"charges": "+2/0", "above_valence_edge_in_hse06_ev": 0.93, "below_conduction_edge_in_hse06_ev": 4.14, "above_valence_edge_in_r2scan_ev": -0.01}], "vertical_levels": [{"from_charge": "+1", "to_charge": "0", "above_valence_edge_in_hse06_ev": 2.71, "below_conduction_edge_in_hse06_ev": 2.36}], "u_by_charge_in_hse06_ev": {"+1": 0.15}, "states_in_hse06": [{"charge": "+2", "unpaired_electrons": 0, "carriers": "bound", "lowest_of_the_charges_tried_at_fermi_levels": "below 0.85 eV", "correction_included_in_hse06_ev": 0.71, "new_bonds_between_anions": ["O65–O71 at 1.49 Å"], "trapped_pairs": [{"what": "two holes, in a new bond", "mainly_on": [{"atom": "O65", "bonds": "O at 1.49, Al at 1.81, Mg at 2.08 Å"}, {"atom": "O71", "bonds": "O at 1.49, Al at 1.90, Mg at 2.09 Å"}]}], "other_minima": [{"uncorrected_energy_over_this_in_hse06_ev": 0.65, "unpaired_electrons": 0}], "unpaired_electrons_tried_in_either_method": [0], "starts": {"HSE06": 2, "r²SCAN": 25}, "largest_force_ev_per_angstrom": 0.033, "relaxed_positions_of_atoms_that_moved_over_0.15_angstrom": {"Al2": [9.04, 6.68, 1.74], "Al3": [9.93, 1.54, 1.71], "Al11": [6.95, 1.39, 2.26], "Al14": [4.49, 1.29, 5.72], "Al27": [8.13, 9.11, 8.75], "Al28": [4.16, 0.71, 2.55], "Mg31": [8.28, 9.11, 0.82], "Mg34": [7.24, 3.26, 5.61], "Mg39": [7.04, 9.54, 4.86], "Mg42": [5.1, 2.85, 8.16], "O49": [3.2, 9.59, 2.22], "O56": [8.58, 2.58, 4.21], "O61": [5.5, 2.59, 6.24], "O65": [6.19, 0.95, 3.85], "O71": [5.75, 9.9, 3.25], "O72": [3.17, 1.42, 7.07], "O73": [8.42, 0.6, 1.85], "O74": [6.56, 1.78, 9.05], "O77": [5.35, 9.87, 5.93], "O78": [9.7, 8.21, 2.27], "O81": [3.06, 8.8, 7.21], "O95": [7.63, 7.32, 0.99]}}, {"charge": "+1", "unpaired_electrons": 1, "carriers": "bound", "lowest_of_the_charges_tried_at_fermi_levels": "above 0.85 eV and below 1.00 eV", "correction_included_in_hse06_ev": 0.19, "atoms_with_most_spin": [{"atom": "O71", "spin": 0.86, "bonds": "Al at 1.95, Mg at 2.02, Mg at 2.13 Å"}], "other_minima": [{"uncorrected_energy_over_this_in_hse06_ev": 0.57, "unpaired_electrons": 1}, {"uncorrected_energy_over_this_in_hse06_ev": 0.7, "unpaired_electrons": 1}], "unpaired_electrons_tried_in_either_method": [1], "starts": {"HSE06": 6, "r²SCAN": 8}, "largest_force_ev_per_angstrom": 0.018, "relaxed_positions_of_atoms_that_moved_over_0.15_angstrom": {"Mg31": [8.27, 9.18, 0.84], "Mg39": [7.02, 9.64, 4.54], "O71": [5.41, 9.42, 3.15], "O76": [0.86, 8.71, 4.03], "O78": [9.72, 8.27, 2.22], "O94": [5.57, 0.81, 1.42]}}, {"charge": "0", "unpaired_electrons": 0, "lowest_of_the_charges_tried_at_fermi_levels": "above 1.00 eV", "other_minima": [{"uncorrected_energy_over_this_in_hse06_ev": 0.13, "unpaired_electrons": 0}], "unpaired_electrons_tried_in_either_method": [0], "starts": {"HSE06": 2, "r²SCAN": 3}, "largest_force_ev_per_angstrom": 0.014}]}